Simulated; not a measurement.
{"formula": "Tb6FeBi2", "space_group": "P-62m", "property": "surface energy and work function", "of": {"face": "(0 0 0 1)", "terminations": ["Tb3Fe, with Tb3Bi2 at 2.09 Å beneath it as cut", "Tb3Bi2, with Tb3Fe at 2.09 Å beneath it as cut"]}, "method": {"name": "r²SCAN+rVV10 on a slab", "program": "our DFT code", "known_error": "In our r²SCAN tests on four faces of Fe and Ni, work functions were 0.25 to 1.0 eV too low, and Fe's mean surface energy matched measurement; other magnets' are untested."}, "notes": ["The surface stress is rough: in our test on one face of a metal, it went from 0.8 to 1.9 N/m with the mesh and the thickness.", "The moments are sizes, for each element's outermost atoms, however deep those lie. Each is within a sphere whose radius is about 0.4 of its atom's shortest bond, so a change in that bond at the face changes the value by that alone.", "The slab's two sides differ, so its energy and stress are their means, and any pair of numbers is in the order of the terminations.", "The slab is bare and stoichiometric. A learned potential (PET-OMat) chose its cut and starting positions, from which r²SCAN+rVV10 relaxed it, with its middle held. A reconstruction may have been missed, and no other thickness was tried.", "The values leave out spin–orbit coupling.", "The remaining notes are on the crystal's structure and ground state.", "Tb is calculated as trivalent, with its 4f electrons held in the core, so their moment and levels are left out. Its PAW file is pslibrary's, regenerated with an added f projector that was set by agreement with VASP.", "r²SCAN puts the magnetic metals Cr, Fe and Co too low in energy beside many of their compounds, so one that has been made can seem unstable, most of all where that element is among its competing phases.", "r²SCAN+rVV10 can give a metal moments that are too large, or that the real one lacks, and can choose the wrong order."], "caution": "Some of these results are doubtful; see the notes after them.", "values": {"mean_surface_energy_J_per_m2": 1.24, "work_function_eV": [2.9, 3.35], "mean_tensile_surface_stress_averaged_over_directions_N_per_m": 1.1, "outer_atoms_move_out_from_slab_middle_A": [{"Tb": 0.11, "Fe": -0.85}, {"Tb": -0.02, "Bi": -0.01}], "moment_within_spheres_of_topmost_atoms_μB": [{"Fe": 0.11}, {"Fe": 2.67}], "their_moment_within_spheres_in_the_crystal_μB": [{"Fe": 2.68}, {"Fe": 2.68}]}, "structure": {"cell": {"a": 8.334, "c": 4.172}, "sites": [["Tb", "3f", 0.4, 0, 0], ["Tb", "3g", 0.7654, 0, 0.5], ["Fe", "1a", 0, 0, 0], ["Bi", "2d", "1/3", "2/3", 0.5]], "relaxed_in": "r²SCAN+rVV10", "starting_structure": "a calculated one from the Materials Project", "slab": {"atoms": 108, "thickness_A": 12.5, "surface_cell": {"a": 8.32, "b": 28.91, "gamma": 90.0}}}, "ground_state": {"method": "r²SCAN+rVV10", "program": "our DFT code", "energy_above_hull_meV_per_atom": 19, "magnetic_order_without_4f_moments": "antiferromagnetic", "kind_of_order_is_decided_in_this_method": false}, "notes_on_the_results": {"notes": ["Relaxing forms new Tb–Fe bonds of 2.61 Å in place of severed ones.", "The slab was started in the crystal's magnetic order, and no other was tried at the face. Some Fe atoms near a face lost over 1.5 μB. That may be real, but the run may also have settled in a higher state, which would make its values false.", "The cut breaks 15.0 Tb–Tb (3.56 to 3.70 Å), 10.0 Tb–Bi (3.28 to 3.30 Å) and 5.0 Tb–Fe (2.84 to 2.87 Å) bonds per nm², for the two new faces together.", "The remaining notes are on the crystal's structure and ground state.", "The magnetic order is undecided, since the lowest states are too close to rank with confidence.", "In its magnetic order, a distortion shifts atoms by up to 0.07 Å, which is averaged out in the structure that is given.", "Its lanthanide's own metal may have a lower magnetic order or stacking than we have counted, which could raise the energy above the hull slightly."]}, "run_times": {"this_property": ["The learned potential PET-OMat, first guess at the structure, which DFT may not use (36 atoms): 15 s on 4 vCPUs (AMD EPYC).", "The learned potential PET-OMat, screening and relaxations of candidate slabs, 5 runs: from 8 s (at most 96 atoms) to 2.2 min (at most 112 atoms, 2 faces) on 16 vCPUs, summing to 5.8 min.", "Our DFT code, r²SCAN+rVV10 relaxation in a fixed cell, 2 runs (36 atoms, 45 k-points, spin-polarised, cell with vacuum): 6.6 min (6 steps) and 10 min (5 steps) on 16 vCPUs (AMD EPYC).", "Our DFT code, r²SCAN+rVV10 relaxation in a fixed cell, 2 runs (spin-polarised, cell with vacuum, 7 steps): 26 min (72 atoms, 18 k-points) and 34 min (108 atoms, 10 k-points) on 32 vCPUs (AMD EPYC).", "Our DFT code, r²SCAN+rVV10 single point, 4 runs (36 atoms, spin-polarised): from 12 min to 29 min (both of those: 91 k-points, cell with vacuum) on 16 vCPUs (AMD EPYC), summing to 86 min.", "Our DFT code, r²SCAN+rVV10 single point (108 atoms, 14 k-points, spin-polarised, cell with vacuum): 22 min on 32 vCPUs (AMD EPYC).", "Our DFT code, r²SCAN+rVV10 single point, with its SCF unconverged, 2 runs (72 atoms, 26 k-points, spin-polarised, cell with vacuum): 2.0 to 4.1 h each on 32 vCPUs (AMD EPYC).", "Our DFT code, r²SCAN+rVV10 single point, out of memory (72 atoms, 26 k-points, spin-polarised, cell with vacuum): 8 s on 32 vCPUs (AMD EPYC).", "Together these used 268 vCPU-hours.", "These runs were for 4 cuts of its faces together."]}}